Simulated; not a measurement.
{"formula": "CrCm2O6", "space_group": "C2/c", "property": "relaxed structure and formation energy", "method": {"name": "r²SCAN", "program": "dft", "known_error": "On compounds of Pa to Cm in our tests, with or without rVV10, it missed over 50 measured formation enthalpies by 0.07 to 0.08 eV per atom and 147 volumes by 2.2% on average."}, "notes": ["DFT took every step of the relaxation. No distortion of lower symmetry was looked for, except any that an order of spins or orbitals brings, so the crystal may be unstable against one.", "The values with spin–orbit coupling rest on a further run, with no atom moved and the spins started along c. All the others leave it out. With Pa to Cm we haven't tested the coupling's effect on the formation energy against measurement, and it can differ much between functionals and between programs.", "The hull is built from a list of measured and predicted phases of these elements, in the same method. Most of those were relaxed by a learned potential and then loosely by DFT, which in a few left the potential's cell as it was.", "In our tests the cohesive energies of 22 transition metals missed by 0.4 eV per atom on average, and a compound carries its elements' errors in proportion.", "In our tests the cohesive energies of Th to Cm missed by up to 1 eV per atom.", "The density takes Cm's mass number as 247.", "A label such as O1 counts that element's sites, in the structure's order.", "Our list of phases has no other structure of this formula, so none was compared.", "Nearly all the compounds of Cm from which the hull is built are copies of like elements' compounds, so a missing competing phase is likelier than usual.", "Curium has no stable isotope, so this crystal is radioactive.", "Its gap is called direct or indirect in the zone of the magnetic cell, which is twice as large as the crystal's primitive cell and folds its bands.", "The gap in r²SCAN is typically 20 to 30% too narrow, by our tests.", "With spin–orbit coupling a gap in r²SCAN is usually too narrow, so it needn't be nearer the real one than the gap without.", "r²SCAN can choose the wrong magnetic order, or give one to a crystal that really has none."], "caution": "Some of these results are doubtful; see the notes after them.", "structure": {"cell": {"a": 13.888, "b": 4.357, "c": 8.211, "beta": 107.64}, "sites": [["Cr", "4e", 0, 0.0398, 0.25], ["Cm", "8f", 0.1705, 0.4907, 0.0848], ["O", "8f", 0.0016, 0.2654, 0.4118], ["O", "8f", 0.1011, 0.174, 0.7995], ["O", "8f", 0.2418, 0.0244, 0.6209]], "relaxed_in": "r²SCAN", "before_relaxation": {"source": "a guess, made by putting other elements into another crystal's structure, with its cell estimated from like compounds, by learned potentials and a fit to DFT's volumes", "space_group": "C2/c", "cell": {"a": 14.105, "b": 4.313, "c": 8.259, "beta": 107.32}, "sites": [["Cr", "4e", 0, 0.0419, 0.25], ["Cm", "8f", 0.1709, 0.4911, 0.0852], ["O", "8f", 0.0012, 0.2696, 0.41], ["O", "8f", 0.0997, 0.171, 0.7988], ["O", "8f", 0.2438, 0.0209, 0.6219]]}}, "values": {"formation_energy_eV_per_atom": -2.885, "energy_above_hull_meV_per_atom": 0, "cohesive_energy_eV_per_atom": 6.01, "band_gap_eV": 1.28, "gap_is_direct": false, "least_direct_gap_eV": 1.4, "density_g_per_cm3": 9.01, "volume_Å3_per_atom": 13.15, "magnetic_order": "antiferromagnetic", "kind_of_order_is_decided_in_this_method": true, "net_moment_μB_per_formula_unit": 0.0, "formation_energy_with_spin_orbit_eV_per_atom": -2.869, "band_gap_with_spin_orbit_eV": 0.84, "dimensions_of_bonding": 3, "is_polar": false, "nearest_neighbours_Å": {"Cr–O": 1.63, "Cm–O": 2.31}, "neighbours": {"Cr": "4 O (2 at 1.63 and 2 at 1.65 Å) [CrO₄ tetrahedron]", "Cm": "8 O at 2.31 to 2.68 Å [1 more O at 3.11 Å]", "O1": "1 Cr at 1.65 Å and 2 Cm at 2.57 and 2.59 Å", "O2": "1 Cr at 1.63 Å and 2 Cm at 2.64 and 2.68 Å", "O3": "4 Cm at 2.31 to 2.43 Å"}, "shortest_distances_of_other_pairs_Å": {"Cm–Cm": 3.62, "Cr–Cm": 3.64}, "lowest_mixture_of_other_formulas": [{"formula": "CrCmO4", "space_group": "I4_1/amd", "share_of_atoms": 0.467, "formation_energy_eV_per_atom": -2.714, "structure_is_by_analogy": true}, {"formula": "Cm11O20", "space_group": "P-1", "share_of_atoms": 0.344, "formation_energy_eV_per_atom": -3.207, "structure_is_by_analogy": true}, {"formula": "Cr3Cm2O12", "space_group": "Fddd", "share_of_atoms": 0.189, "formation_energy_eV_per_atom": -2.402, "structure_is_by_analogy": true}], "energy_above_that_mixture_meV_per_atom": -61}, "notes_on_the_results": {"notes": ["Through its 4 O, Cr shares corners with 8 Cm. Through its 8 O, Cm shares edges with 7 Cm, and corners with 4 Cr and 2 Cm.", "The formation energy is relative to antiferromagnetic bcc Cr, antiferromagnetic distorted double hcp Cm and O₂ molecules.", "The relaxed crystal is itself among the listed phases, one built by analogy with a form of La₂CrO₆.", "Its band edges weren't searched for again with spin–orbit coupling, so its gap with that may be too wide."]}, "run_times": {"relaxation_and_ground_state": ["r²SCAN single point (18 atoms, 36 k-points, spin-polarised): 83 s on 4 vCPUs (Intel Xeon).", "r²SCAN single point, 14 runs (spin-polarised): from 17 s (18 atoms, 100 k-points, light settings) to 99 s (18 atoms, 200 k-points) on 16 vCPUs, summing to 11 min.", "r²SCAN relaxation, 3 runs (spin-polarised): from 31 s (18 atoms, 100 k-points, 2 steps) to 73 s (18 atoms, 36 k-points, 7 steps) on 16 vCPUs, summing to 2.7 min.", "r²SCAN single point with band energies, 4 runs (36 atoms, spin-polarised): from 66 s (18 k-points, bands at 13 k-points) to 2.7 min (100 k-points, bands at 54 k-points) on 16 vCPUs (Intel Xeon), summing to 7.4 min.", "r²SCAN+SOC single point with band energies (36 atoms, 18 k-points, bands at 13 k-points): 6.2 min on 16 vCPUs (AMD EPYC).", "Together these used 7.3 vCPU-hours."]}}